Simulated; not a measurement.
{"formula": "Cu3SbS3", "space_group": "P2_12_12_1", "property": "Seebeck coefficient against doping and temperature", "of": {"carriers": "electrons"}, "method": {"name": "Boltzmann equation at a constant relaxation time, on HSE06's bands with spin–orbit coupling, as our own script fitted them to its levels and r²SCAN's", "program": "The DFT code and BoltzTraP2 26.3.1", "known_error": "In our only tests with gaps over 1 eV in r²SCAN, on three oxides and TiCoSb, whose gaps reach 2.2 eV, it fell short of all 14 measured coefficients, typically by a third. Our checks add no k-points between the lines that a note describes, so a value can occasionally be off by several times what they show, above all where many bands cross near an edge, as in a supercell."}, "notes": ["Each mass is that of one parabolic band with as many electrons and the same conductivity or Seebeck coefficient.", "The values without an axis are for grains of all orientations side by side.", "While one sign of carrier conducts, the coefficient depends on how the relaxation time changes with energy, and not on its length. The second set of values has scattering in proportion to the density of states, which in doped crystals missed measurements by more, nearly always falling short, and sometimes had the wrong sign.", "The highest power factor is sought among the dopings of 10¹⁷ to 10²¹ per cm³ that give the coefficient the carriers' own sign, and leave the Fermi level within 0.5 eV of the gap.", "Doping only moves the Fermi level in the static crystal's bands, which is crude at 10²¹ per cm³. Phonon drag and polarons are left out, and whether the crystal can be so doped or so heated isn't calculated.", "The remaining notes are on the crystal's structure and ground state.", "r²SCAN puts Cu's and Ag's filled d levels too high, so such a compound's gap is typically 0.6 to 1.1 eV too narrow, and can close."], "values": {"net_doping_per_cm3": [1e+18, 1e+19, 1e+20, 1e+21], "seebeck_coefficient_microvolt_per_K": {"300 K": [-601, -403, -209, -57], "600 K": [-678, -479, -283, -104], "900 K": [-720, -522, -325, -136]}, "seebeck_coefficient_with_scattering_by_density_of_states_microvolt_per_K": {"300 K": [-564, -366, -175, -29], "600 K": [-636, -438, -241, -71], "900 K": [-680, -482, -285, -102]}, "seebeck_coefficient_by_axis_microvolt_per_K": {"a": {"300 K": [-595, -398, -205, -60], "600 K": [-677, -478, -282, -104], "900 K": [-719, -521, -323, -133]}, "b": {"300 K": [-615, -417, -223, -67], "600 K": [-689, -491, -293, -103], "900 K": [-722, -523, -325, -126]}, "c": {"300 K": [-600, -402, -207, -50], "600 K": [-673, -475, -278, -104], "900 K": [-721, -522, -326, -143]}}, "conductivity_over_relaxation_time_1e18_per_ohm_m_s": {"300 K": [0.03, 0.3, 3.0, 25], "600 K": [0.027, 0.27, 2.6, 22], "900 K": [0.023, 0.23, 2.3, 20]}, "conductivity_over_relaxation_time_by_axis_1e18_per_ohm_m_s": {"a": {"300 K": [0.032, 0.32, 3.1, 26], "600 K": [0.028, 0.28, 2.7, 23], "900 K": [0.024, 0.24, 2.4, 21]}, "b": {"300 K": [0.017, 0.17, 1.7, 18], "600 K": [0.017, 0.17, 1.7, 16], "900 K": [0.015, 0.15, 1.5, 14]}, "c": {"300 K": [0.041, 0.41, 4.1, 30], "600 K": [0.036, 0.36, 3.5, 28], "900 K": [0.031, 0.31, 3.0, 26]}}, "undoped_seebeck_coefficient_microvolt_per_K": {"900 K": -401}, "undoped_seebeck_coefficient_with_scattering_by_density_of_states_microvolt_per_K": {"900 K": -485}, "undoped_seebeck_coefficient_by_axis_microvolt_per_K": {"a": {"900 K": -213}, "b": {"900 K": -762}, "c": {"900 K": -418}}, "undoped_conductivity_over_relaxation_time_1e18_per_ohm_m_s": {"900 K": 7e-05}, "undoped_conductivity_over_relaxation_time_by_axis_1e18_per_ohm_m_s": {"a": {"900 K": 8.1e-05}, "b": {"900 K": 3.8e-05}, "c": {"900 K": 9.1e-05}}, "undoped_carriers_of_each_sign_per_cm3": {"900 K": 2000000000000000.0}, "fermi_level_above_the_conduction_band_bottom_eV": {"300 K": [-0.12, -0.06, 0.01, 0.15], "600 K": [-0.29, -0.17, -0.04, 0.13], "900 K": [-0.48, -0.3, -0.12, 0.1]}, "conductivity_mass_in_electron_masses": {"300 K": [0.95, 0.95, 0.95, 1.1], "600 K": [1.1, 1.1, 1.1, 1.3], "900 K": [1.2, 1.2, 1.2, 1.4]}, "seebeck_mass_in_electron_masses": {"300 K": [2.3, 2.3, 2.2, 1.9], "600 K": [2.1, 2.1, 2.1, 1.9], "900 K": [1.9, 1.9, 1.9, 1.8]}, "highest_power_factor_over_relaxation_time_1e10_W_per_m_K2_s": {"300 K": 14, "600 K": 29, "900 K": 40}, "doping_at_that_power_factor_per_cm3": {"300 K": 2e+20, "600 K": 4e+20, "900 K": 6e+20}, "seebeck_coefficient_at_that_power_factor_microvolt_per_K": {"300 K": -158, "600 K": -167, "900 K": -175}, "gap_of_these_bands_eV": 1.93}, "structure": {"cell": {"a": 6.503, "b": 8.031, "c": 10.268}, "sites": [["Cu", "4a", 0.0141, 0.0757, 0.0368], ["Cu", "4a", 0.0578, 0.6692, 0.0935], ["Cu", "4a", 0.1315, 0.8685, 0.4141], ["Sb", "4a", 0.1142, 0.7267, 0.7636], ["S", "4a", 0.1, 0.3164, 0.9263], ["S", "4a", 0.0988, 0.3379, 0.5553], ["S", "4a", 0.123, 0.0498, 0.2472]], "relaxed_in": "r²SCAN", "starting_structure": "a calculated one from the Materials Project"}, "ground_state": {"method": "r²SCAN", "program": "dft", "energy_above_hull_meV_per_atom": 39, "magnetic_order": "none"}, "notes_on_the_results": {"notes": ["The bands are r²SCAN's, corrected by a fit to HSE06's own levels at 47 k-points. Near the edges the fit misses a point that is left out of it by about 9 meV, on average.", "The bands have a gap of 1.93 eV, against a gap of 1.17 eV in r²SCAN with spin–orbit coupling.", "Within 0.3 eV of their bottom, the conduction bands have minima at a point near k = (0.43, 0, 0.42) (2 valleys, in one spin–orbit branch), at the zone-boundary point k = (0.5, 0, 0.5) (one valley, shared by 3 bands of one spin, 0.01 eV higher), at a point near k = (0, 0.23, 0) (2 valleys, in one spin–orbit branch, 0.14 eV higher), at the zone-boundary point k = (0, 0.5, 0) (one valley, 0.25 eV higher) and further off at other points. Here k is in the reciprocal axes of the conventional cell. Valleys with a barrier of under 15 meV between them count as one. Where the coupling parts the spins, a valley that is named for a point may lie beside it. Where two bands cross, the interpolation can make the crossing look like a valley.", "The sums count the calculated bands' states within 1.2 eV of the band edges, with BoltzTraP2's limit on the Fermi function's argument (fd._FD_XMAX) set to 60. For the second set, our script finds the mean squared velocity at each energy in bins of 0.005 meV, on up to eight randomly shifted k-meshes.", "BoltzTraP2 interpolated the bands from 473 k-points that symmetry leaves distinct, and misses further points near the edges by about 2 meV. The crystal's lattice planes lie up to 10.3 Å apart, so each k-point near a band edge was put on a line of 12 across the zone, at right angles to those planes. As a check, the sums were repeated with lines of half as many, and with a Fourier series that is smoother from one line to the next, each time with other random shifts. That changes the given tables of Seebeck coefficients and conductivities by 2% or less, with a coefficient's size taken as at least 86 μV/K and at most 500.", "The undoped values hang on the gap, and the coefficient above all on the assumption that electrons and holes have the same relaxation time. At 900 K they hold only for a perfect crystal, since a real one's defects can outnumber so few carriers. At 300 and 600 K so few carriers cross the gap that they aren't given."]}, "run_times": {"this_property": ["r²SCAN+SOC single point with band energies, 9 runs (28 atoms, 24 k-points): from 52 s (bands at 5 k-points) to 4.1 min (bands at 34 k-points) on 16 vCPUs, summing to 18 min.", "Gaussian-process model of a hybrid's correction to the bands, 4 runs: 2 to 6 s each on 4 vCPUs (AMD EPYC), summing to 13 s.", "HSE06+SOC single point with band energies, 7 runs (28 atoms, 8 k-points, bands at 6 k-points, light settings): 3.5 to 12 min each on 32 vCPUs, summing to 55 min.", "r²SCAN+SOC single point with band energies, 6 runs (28 atoms, 24 k-points): from 2.2 min (bands at 40 k-points) to 5.3 min (bands at 41 k-points) on 16 vCPUs (Intel Xeon), summing to 20 min.", "BoltzTraP2, band interpolation and Boltzmann transport, 3 runs (28 atoms, 42 bands): from 20 s to 26 s (both of those: 473 irreducible k-points) on 4 vCPUs (AMD EPYC), summing to 69 s.", "BoltzTraP2, band interpolation and search for valleys (28 atoms, 42 bands, 235 irreducible k-points): 4 s on 4 vCPUs (AMD EPYC).", "Together these used 40 vCPU-hours."]}}